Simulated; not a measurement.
{"formula": "Ni3In2Sn", "space_group": "P6/mmm", "property": "orbital make-up of the electronic states", "method": {"name": "r²SCAN, with Löwdin's projections of the states", "program": "our DFT code", "known_error": "In our tests on 61 crystals, our DFT code and VASP agreed within 0.05 eV on a centre and 1 point on a share nine times in ten, but another choice of orbitals often changes a share by 10 to 60% of itself, and typically moves a centre by 0.1 eV, or by 0.3 for an early metal's d and 0.7 for a metal's p."}, "notes": ["Our DFT code projects the states on free atoms' orbitals, made orthogonal by Löwdin's method, and our own script averages over energy, so counts and shares are approximate.", "A shell's centre is the mean energy of the middle 80% of its filled states, over all its element's atoms, and its marks are the means around their 10% and 90% points. Its count includes its share of the bonds, so a formally empty shell has one too.", "Energies are from the Fermi level, and states are counted down to −12 eV, or −17 for In 5s, In 5p, Sn 5s and Sn 5p. A shell may have gaps between its marks, so its centre is a mean and needn't be a level. Weight in a distant band can pull a mark far out, and the centre too.", "Densities of states are of both spins, and are converged to about 5%, except beside narrow peaks and in dips. Those at the Fermi level are averaged over about 0.1 eV, so beside a steep edge they take in its tail.", "The rest of the states lies in shells that aren't named, such as most elements' outer s, or in no orbital, as between the atoms. Most metals' empty p shells aren't projected on, so their neighbours' counts and shares take in part of that weight.", "These states are calculated without spin–orbit coupling, which would split In 5p and Sn 5p."], "values": {"filled_shells": {"Ni 3d": {"electrons_per_atom": 8.9, "centre_eV": -1.98, "lower_mark_eV": -3.4, "upper_mark_eV": -0.9}, "In 5s": {"electrons_per_atom": 1.2, "centre_eV": -6.09, "lower_mark_eV": -9.0, "upper_mark_eV": -2.6}, "In 5p": {"electrons_per_atom": 2.3, "centre_eV": -3.63, "lower_mark_eV": -8.2, "upper_mark_eV": -0.6}, "Sn 5s": {"electrons_per_atom": 1.5, "centre_eV": -7.74, "lower_mark_eV": -9.8, "upper_mark_eV": -3.3}, "Sn 5p": {"electrons_per_atom": 2.5, "centre_eV": -3.67, "lower_mark_eV": -7.0, "upper_mark_eV": -1.5}}, "states_at_the_fermi_level_per_eV_per_atom": 0.59, "mean_states_per_eV_per_atom_in_ranges_from_the_fermi_level": {"−1.5 to 0 eV": 1.2, "−0.3 to 0 eV": 0.56, "0 to 0.3 eV": 0.46, "0 to 1.5 eV": 0.43}, "shares_at_the_fermi_level_percent": {"Ni 3d": 65, "In 5p": 20, "Sn 5p": 9, "In 5s": 2, "Sn 5s": 1, "the rest": 3}, "states_at_the_fermi_level_per_eV_per_atom_of_its_element": {"Ni 3d": 0.77, "In 5s": 0.031, "In 5p": 0.35, "Sn 5s": 0.041, "Sn 5p": 0.31}}, "structure": {"cell": {"a": 5.173, "c": 4.394}, "sites": [["Ni", "3f", 0.5, 0, 0], ["In", "2d", "1/3", "2/3", 0.5], ["Sn", "1a", 0, 0, 0]], "relaxed_in": "r²SCAN", "starting_structure": "a calculated one, made by putting other elements into a structure from the Materials Project or the Crystallography Open Database and relaxing it with the learned potential PET-OMat"}, "ground_state": {"method": "r²SCAN", "program": "our DFT code", "energy_above_hull_meV_per_atom": 21, "magnetic_order": "none"}, "notes_on_the_results": {"notes": ["Within 1.5 eV of the Fermi level the density of states, per eV and atom and averaged over about 0.1 eV, is highest (3.60) at −1.15 eV. It stays above half of that from −1.33 to −0.98 eV. Within 1.5 eV of the Fermi level it is lowest (0.33) at +0.40 eV.", "The remaining notes are on the crystal's structure and ground state.", "Another structure of this formula, one from our own calculations in space group Pmma, lies 21 meV per atom below the crystal."]}, "run_times": {"this_property": ["Our DFT code, r²SCAN single point with density of states (6 atoms, 8×8×8 k-mesh, 15×15×15 k-mesh for the density of states): 27 s on 4 vCPUs (AMD EPYC)."]}}